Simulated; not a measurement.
{"what": "the Hf 4f, Zr 3d and O 1s XPS lines at a defect", "defect": "a vacancy of O", "place": "0.1 Å into the amorphous SiO₂ from interface 3, the second interface of SiO₂ with Hf₀.₅Zr₀.₅O₂", "stack": "Hf₀.₅Zr₀.₅O₂/SiO₂ on Si(001)", "series": ["XPS lines: the O vacancy in a stack of Hf₀.₅Zr₀.₅O₂/SiO₂ on Si(001), by its depth at interface 3, the second interface of SiO₂ with Hf₀.₅Zr₀.₅O₂"], "model": "The clean cell has 289 atoms and is 10.9 × 10.9 Å in the plane. It repeats 16 Å of Si, 6 Å of amorphous SiO₂, 10 Å of amorphous Hf₀.₅Zr₀.₅O₂ and 6 Å of amorphous SiO₂, with no vacuum. The cell is a periodic stack of 16 Å of Si(001), at its own r²SCAN lattice in the plane, and 10 Å of amorphous Hf₀.₅Zr₀.₅O₂, of about 7.5 g/cm³, with 6 Å of amorphous SiO₂ between them on each side. The channel's two faces have 24 Si–O and 4 Si–H bonds, and 2 Si–Si between their own atoms. The film has just enough oxygen to close every shell. The learned potentials NEP89 and PET-MAD melted the film and cooled it over about 160 ps, with restraints that kept the faces' chosen bonds, the layers and a small dipole, and kept it from crystallising. It was chosen from several such quenches for a clean gap and a weak field in the channel, in r²SCAN, as HfO₂/SiO₂ on Si(001), whose elements were then changed. r²SCAN made and undid 12 defects in it, to let it settle, and relaxed its atoms and its period. A real interface has many local structures, and this is only one model.", "method": "XPS binding energies by ΔSCF in VASP 6.6.1, with plane waves to 420 eV and PAW potentials, in the screened hybrid HSE06, the meta-GGA r²SCAN and the GGA PBEsol, each self-consistent. A binding energy is the total energy with one core electron taken from one atom, less the ground state's, with the atoms held. The valence electrons relax about the hole. The hole is spherical and has no spin, and the other core electrons are frozen, so there are no multiplets, spin–orbit splittings, satellites or widths. The structures were relaxed beforehand in our DFT code's HSE06. The runs have the one k-point (¼, ¼, ¼). The electron leaves the cell, and the hole's periodic images are removed by this study's own solution of Komsa and Pasquarello's model, with the layers' calculated optical permittivities. That leaves a lone hole at its nearest interface, with the thick layer on each side going on for ever, and with any layer of under 8.5 Å between them as it is. No layer has free carriers. The defect has the lowest form that a search found near its site, from starts that were built by rule or proposed by learned potentials. It's named as it was built, and its bonds show what it became. Only a few of the added and near atoms have a hole. Most near ones were picked for a bond to an added atom or for the largest change of their potential in our DFT code, so they aren't typical. Each charge has the spin that a search for lower electronic states found in our DFT code, and keeps it with the hole. Of the charges that stayed at the defect, those given are up to three that HSE06 has lowest as the Fermi level crosses the gap of Si, with the one at its top, and the neutral one of a bare O vacancy. None under −4 was tried, and those over +4 only for some impurities and added protons. The defect's own images are removed by that model too, with static permittivities, and its cell is lined up with the clean stack at the far atoms. The PAW files are H, Hf_sv_GW, O, Si_GW and Zr_sv. VASP's warning from BRMIX comes once, as a charged cell's run starts from neutral atoms' densities, and is harmless there. Where mixing didn't settle, a run went on by direct minimisation, and any error from FEXCP is that first try's.", "known_errors": "Against measurements, this study's HSE06 values (r²SCAN's at metals) were off on average by 0.32 eV (28.4%) in 55 shifts of atoms at interfaces or defects (with the right sign in 50 of the 51 of 0.3 eV or more), 0.33 eV (12.1%) in 16 shifts between layers (with the right sign in 16 of the 16 of 0.3 eV or more) and 0.42 eV (42% of a typical shift of 1 eV) in 38 lines counted from another element's or from a metal's Fermi level. Our marks are 25% with nine right signs in ten for each of the first two groups, and 0.5 eV for the third. By those, the first misses. Without GeO₂'s values, whose miss led us to change Ge's PAW file, the first group was 0.29 eV (26.6%) off, and the first misses. 49 more measured values have no calculated one. A measured peak's assignment to a bonding is itself often inferred, and some were measured on another shell, as Ga's and Ge's 3d. Of the shifts in the first two groups, O's 12 were 0.50 eV (32.1%) off. As a test of the frozen core, HSE06's shifts between gas molecules were set against all-electron ΔSCF in PySCF: Hf 4f was, on average over 3 shifts, 0.29 eV (21%) too large; Zr 3d was, in one shift, 0.09 eV (4%) too large; O 1s was, on average over 15 shifts, 0.02 eV (1%) off. In r²SCAN, a cell of twice the area moved six shifts in three clean stacks by up to 0.04 eV (4% of a shift of 1 eV), and a 4 × 4 mesh of k-points by up to 0.01. A shift between two layers includes this model's interface dipole. Its error can only be judged from the band offsets, which have the functional's own error too. In our DFT code's HSE06 its barrier for holes from Si into amorphous SiO₂, as a mean over its interfaces, is 0.60 eV (13%) under the median of 4 laboratories' measurements. Over this study's defects the size checks average 0.02, 0.03 and 0.07 eV at charges 0, ±1 and ±2 (about 9, 3 and 6% of the initial-state changes), though far-reaching forms have none. At ±3 and ±4, where few have one, the correction for the defect's images averages 0.4 eV (25%). No higher charge has one, so those are the least sure. ", "notes": ["An unpaired electron splits the lines of the atoms that it lies on, and the values are of the mean.", "A hole and its periodic images can pull an empty level under the filled ones, and the lowest state then has electrons in that level, which sudden photoemission need not put there. Where that happened or was likely, or the run didn't settle, the value is instead that of the state which direct minimisation reaches from the ground state's orbitals, with no empty bands, of which VASP warns. That is so in HSE06, r²SCAN and PBEsol for Hf150 in the clean stack, Hf141 in the clean stack, Hf122 in the clean stack, Zr174 in the clean stack, Zr283 in the clean stack, Zr136 in the clean stack, O270 in the clean stack, Hf266 in the clean stack, Zr278 in the clean stack, Hf266 in charge 0 and Zr278 in charge 0, and in r²SCAN and PBEsol for O196 in the clean stack and O142 in the clean stack.", "No value is given where it wasn't run, as r²SCAN's hole had drawn electrons into an empty level. That is so in HSE06 for Hf266 in charge +1 and Zr278 in charge +1.", "No value is given where the hole pulls an empty level under the filled ones, and draws electrons into it, which sudden photoemission need not do. That is so in r²SCAN for Hf266 in charge +1, Zr278 in charge +1, O145 in charge +1 and O186 in charge +1.", "No value is given where the ground state's electrons don't lie as in the state that was relaxed. That is so in PBEsol for Hf266 in charge +1, Zr278 in charge +1, O145 in charge +1 and O186 in charge +1.", "No value is given where a run didn't converge or gave no result. That is so in HSE06 for O145 in charge +1 and O186 in charge +1.", "No value is given where the far atoms' levels don't move as a lone hole would move them, so that its images can't be removed. That is so in PBEsol for O145 in charge 0."], "conventions": "A shift is positive where the binding energy is higher, and counts from a layer's mean line in the clean stack: Hf 4f and Zr 3d from that of the amorphous Hf₀.₅Zr₀.₅O₂ and O 1s from that of the amorphous SiO₂ between interfaces 1 and 2. A mean line is that of the layer's regular inner atoms, with their mean initial state and the mean screening of up to three of them. A shift's initial-state part is that of the core's Kohn–Sham level in the ground state, and its final-state part is the rest, which comes from how the hole is screened. Each binding energy is calculated as a difference from the same line in a gas, and put on an absolute scale by the measured O 1s at 539.9 eV in H₂O (as given in Huang, J. Chem. Theory Comput., 20, 7990, 2024). A shift uses no measured value. The valence edge of Si is its bulk's, at the layer's middle in the clean stack, in each functional's own bands, and a crystal's includes spin–orbit coupling. Its distance from this cell's last filled level is our DFT code's, with r²SCAN's for PBEsol. A measurement from the Fermi level is higher by that level's height over the edge. An IAO charge is an atom's charge in our DFT code's intrinsic atomic orbitals, in HSE06, without the hole. Atoms keep their numbers in the clean stack. A depth counts from the plane that divides two layers, which an interface's own atoms can lie on either side of. Interface 1 is the upper (001) face of Si under SiO₂. Interface 2 is the first interface of SiO₂ with Hf₀.₅Zr₀.₅O₂. Interface 3 is the second interface of SiO₂ with Hf₀.₅Zr₀.₅O₂. Interface 4 is the lower (001) face of Si under SiO₂. Added atoms follow the last. A change is an atom's binding energy with the defect, less its own in the clean stack. Places in Å count from the defect's centre, with z across the layers. A size check is what a cell of twice the area, relaxed again, would add to a line's initial-state part, going by the potential at that atom in our DFT code's HSE06. The values don't include it.", "mean_lines_of_the_clean_stack": [{"line": "O 1s", "layer": "amorphous SiO₂ between interfaces 1 and 2", "inner_atoms": 14, "of_which_a_hole_counts_in_the_mean": 3, "shift_eV": "the zero", "O 1s binding energy from the valence edge of Si, eV": {"HSE06": 531.98, "r²SCAN": 532.29, "PBEsol": 532.45}, "standard_deviation_of_their_initial_state_shifts_in_PBEsol_eV": 0.16, "slope_of_the_layer's_initial_state_shifts_along_z_in_PBEsol_eV_per_nm": -0.39, "part of the line that is screening by the other layers, in the continuum model, eV": -0.53}, {"line": "Hf 4f", "layer": "amorphous Hf₀.₅Zr₀.₅O₂", "inner_atoms": 7, "of_which_a_hole_counts_in_the_mean": 3, "shift_eV": "the zero", "Hf 4f binding energy from the valence edge of Si, less that of gaseous HfF₄ from the vacuum, eV": {"HSE06": -8.46, "r²SCAN": -8.16, "PBEsol": -8.05}, "standard_deviation_of_their_initial_state_shifts_in_PBEsol_eV": 0.22, "slope_of_the_layer's_initial_state_shifts_along_z_in_PBEsol_eV_per_nm": 0.14, "part of the line that is screening by the other layers, in the continuum model, eV": 0.01}, {"line": "Zr 3d", "layer": "amorphous Hf₀.₅Zr₀.₅O₂", "inner_atoms": 8, "of_which_a_hole_counts_in_the_mean": 3, "shift_eV": "the zero", "Zr 3d binding energy from the valence edge of Si, less that of gaseous ZrF₄ from the vacuum, eV": {"HSE06": -8.63, "r²SCAN": -8.32, "PBEsol": -8.22}, "standard_deviation_of_their_initial_state_shifts_in_PBEsol_eV": 0.2, "slope_of_the_layer's_initial_state_shifts_along_z_in_PBEsol_eV_per_nm": 0.14, "part of the line that is screening by the other layers, in the continuum model, eV": 0.01}, {"line": "O 1s", "layer": "amorphous Hf₀.₅Zr₀.₅O₂", "inner_atoms": 27, "of_which_a_hole_counts_in_the_mean": 3, "shift_eV": {"HSE06": -1.46, "r²SCAN": -1.52, "PBEsol": -1.44}, "O 1s binding energy from the valence edge of Si, eV": {"HSE06": 530.52, "r²SCAN": 530.77, "PBEsol": 531.01}, "standard_deviation_of_their_initial_state_shifts_in_PBEsol_eV": 0.22, "slope_of_the_layer's_initial_state_shifts_along_z_in_PBEsol_eV_per_nm": 0.14, "part of the line that is screening by the other layers, in the continuum model, eV": 0.01}, {"line": "O 1s", "layer": "amorphous SiO₂ between interfaces 3 and 4", "inner_atoms": 16, "of_which_a_hole_counts_in_the_mean": 3, "shift_eV": {"HSE06": 0.0, "r²SCAN": -0.01, "PBEsol": -0.03}, "O 1s binding energy from the valence edge of Si, eV": {"HSE06": 531.97, "r²SCAN": 532.28, "PBEsol": 532.43}, "standard_deviation_of_their_initial_state_shifts_in_PBEsol_eV": 0.32, "slope_of_the_layer's_initial_state_shifts_along_z_in_PBEsol_eV_per_nm": -0.11, "part of the line that is screening by the other layers, in the continuum model, eV": -0.56}], "the_same_atoms_in_the_clean_stack": [{"atom": "Hf266", "place": "0.8 Å into the amorphous SiO₂ from interface 3", "bonds_angstrom": {"O184": 1.951, "O155": 1.995, "O187": 2.083, "O145": 2.106, "O219": 2.155, "O192": 2.485}, "iao_charge": 1.65, "Hf 4f shift, eV": {"HSE06": 0.59, "r²SCAN": 0.57, "PBEsol": 0.56}, "parts_of_PBEsol's_shift_eV": {"initial_state": 0.3, "final_state": 0.26}}, {"atom": "Zr278", "place": "0.3 Å into the amorphous SiO₂ from interface 3", "bonds_angstrom": {"O157": 1.956, "O184": 2.043, "O235": 2.098, "O226": 2.142, "O191": 2.245, "O186": 2.265, "O145": 2.419}, "iao_charge": 1.66, "Zr 3d shift, eV": {"HSE06": 0.05, "r²SCAN": 0.08, "PBEsol": 0.08}, "parts_of_PBEsol's_shift_eV": {"initial_state": -0.09, "final_state": 0.17}}, {"atom": "O145", "place": "0.8 Å into the amorphous SiO₂ from interface 3", "bonds_angstrom": {"Si198": 1.651, "Hf266": 2.106, "Zr278": 2.419}, "bond_angles_degrees": [90, 109, 160], "iao_charge": -0.87, "O 1s shift, eV": {"HSE06": -0.57, "r²SCAN": -0.63, "PBEsol": -0.6}, "parts_of_PBEsol's_shift_eV": {"initial_state": 0.07, "final_state": -0.67}}, {"atom": "O186", "place": "0.4 Å into the amorphous SiO₂ from interface 3", "bonds_angstrom": {"Si222": 1.608, "Hf170": 2.104, "Zr278": 2.265}, "bond_angles_degrees": [98, 107, 134], "iao_charge": -0.85, "O 1s shift, eV": {"HSE06": -0.4, "r²SCAN": -0.46, "PBEsol": -0.43}, "parts_of_PBEsol's_shift_eV": {"initial_state": 0.23, "final_state": -0.66}}], "with_the_defect": [{"charge": "+1", "net_spin_moment_mu_B": 1, "hirshfeld_spins_in_dft's_HSE06": {"Hf266": 0.49, "Zr278": 0.28}, "Fermi levels at which our DFT code's HSE06 has it lowest of the charges that stayed at the defect, in eV over the valence edge of Si where that layer comes nearest, in a gap of 1.13 eV": [0.0, 0.36], "place": "0.1 Å into the amorphous SiO₂ from interface 3", "atoms_with_a_hole": [{"atom": "Hf266", "which": "2.1 Å from the defect's centre", "place": "0.8 Å into the amorphous SiO₂ from interface 3", "bonds_angstrom": {"O155": 1.964, "O187": 2.075, "O219": 2.094, "O145": 2.158, "O192": 2.253}, "iao_charge": 1.41, "size_check_eV": 0.01}, {"atom": "Zr278", "which": "2.1 Å from the defect's centre", "place": "0.3 Å into the amorphous SiO₂ from interface 3", "bonds_angstrom": {"O157": 1.948, "O235": 2.045, "O226": 2.098, "O145": 2.2, "O191": 2.274, "O186": 2.334}, "iao_charge": 1.56, "size_check_eV": 0.03}, {"atom": "O145", "which": "2.8 Å from the defect's centre", "place": "0.8 Å into the amorphous SiO₂ from interface 3", "bonds_angstrom": {"Si198": 1.659, "Hf266": 2.158, "Zr278": 2.2}, "bond_angles_degrees": [95, 105, 158], "iao_charge": -0.85, "size_check_eV": -0.02}, {"atom": "O186", "which": "2.2 Å from the defect's centre", "place": "0.3 Å into the amorphous SiO₂ from interface 3", "bonds_angstrom": {"Si222": 1.645, "Hf170": 2.084, "Zr278": 2.334}, "bond_angles_degrees": [97, 126, 129], "iao_charge": -0.85, "size_check_eV": -0.01}], "near_atoms_angstrom": {"Hf266": [1.8, 0.78, 0.71], "Zr278": [0.35, -2.06, 0.23], "O186": [-1.83, -1.21, 0.21], "Hf170": [-2.37, 0.76, -0.17], "O219": [1.87, 1.17, -1.34], "O155": [0.89, 0.37, 2.4], "O187": [0.76, 2.56, 0.46], "O226": [0.46, -1.99, -1.86], "O145": [2.35, -1.31, 0.74], "O207": [-1.43, 2.12, -1.38], "O157": [-0.03, -2.04, 2.15], "O171": [-2.13, 1.46, 1.65], "O248": [-2.37, -0.18, -2.16], "Si203": [-0.02, -0.77, 3.16], "Si222": [-2.57, -2.6, -0.27], "Hf126": [1.09, 3.12, -1.73], "O191": [-1.24, -3.5, -0.53]}}, {"charge": "0", "net_spin_moment_mu_B": 0, "Fermi levels at which our DFT code's HSE06 has it lowest of the charges that stayed at the defect, in eV over the valence edge of Si where that layer comes nearest, in a gap of 1.13 eV": [0.36, 1.13], "place": "0.1 Å into the amorphous SiO₂ from interface 3", "atoms_with_a_hole": [{"atom": "Hf266", "which": "1.9 Å from the defect's centre", "place": "0.8 Å into the amorphous SiO₂ from interface 3", "bonds_angstrom": {"O155": 1.98, "O187": 2.089, "O145": 2.139, "O219": 2.147, "O192": 2.48}, "iao_charge": 1.19, "Hf 4f shift, eV": {"HSE06": -0.65, "r²SCAN": -0.57, "PBEsol": -0.36}, "parts_of_PBEsol's_shift_eV": {"initial_state": -0.19, "final_state": -0.17}, "change_eV": {"HSE06": -1.25, "r²SCAN": -1.14, "PBEsol": -0.92}, "parts_of_PBEsol's_change_eV": {"initial_state": -0.48, "final_state": -0.44}, "size_check_eV": 0.0}, {"atom": "Zr278", "which": "2.0 Å from the defect's centre", "place": "0.3 Å into the amorphous SiO₂ from interface 3", "bonds_angstrom": {"O157": 1.956, "O235": 2.112, "O226": 2.147, "O145": 2.246, "O186": 2.286, "O191": 2.35}, "iao_charge": 1.43, "Zr 3d shift, eV": {"HSE06": -1.11, "r²SCAN": -0.95, "PBEsol": -0.79}, "parts_of_PBEsol's_shift_eV": {"initial_state": -0.46, "final_state": -0.33}, "change_eV": {"HSE06": -1.16, "r²SCAN": -1.03, "PBEsol": -0.88}, "parts_of_PBEsol's_change_eV": {"initial_state": -0.37, "final_state": -0.51}, "size_check_eV": 0.02}, {"atom": "O145", "which": "2.8 Å from the defect's centre", "place": "0.8 Å into the amorphous SiO₂ from interface 3", "bonds_angstrom": {"Si198": 1.651, "Hf266": 2.139, "Zr278": 2.246}, "bond_angles_degrees": [89, 109, 159], "iao_charge": -0.85, "O 1s shift, eV": {"HSE06": -0.56, "r²SCAN": -0.61}, "change_eV": {"HSE06": 0.01, "r²SCAN": 0.02}, "size_check_eV": -0.02}, {"atom": "O186", "which": "2.3 Å from the defect's centre", "place": "0.3 Å into the amorphous SiO₂ from interface 3", "bonds_angstrom": {"Si222": 1.63, "Hf170": 2.072, "Zr278": 2.286}, "bond_angles_degrees": [99, 116, 132], "iao_charge": -0.84, "O 1s shift, eV": {"HSE06": -0.31, "r²SCAN": -0.36, "PBEsol": -0.35}, "parts_of_PBEsol's_shift_eV": {"initial_state": 0.42, "final_state": -0.77}, "change_eV": {"HSE06": 0.09, "r²SCAN": 0.1, "PBEsol": 0.09}, "parts_of_PBEsol's_change_eV": {"initial_state": 0.19, "final_state": -0.1}, "size_check_eV": 0.03}], "near_atoms_angstrom": {"Hf266": [1.65, 0.73, 0.7], "Zr278": [0.28, -1.99, 0.25], "O186": [-1.89, -1.29, 0.26], "Hf170": [-2.22, 0.71, -0.14], "O219": [1.93, 1.23, -1.37], "O187": [0.69, 2.56, 0.42], "O155": [0.93, 0.42, 2.52], "O145": [2.35, -1.29, 0.76], "O226": [0.45, -2.05, -1.89], "O207": [-1.48, 2.15, -1.4], "O157": [-0.02, -2.02, 2.18], "O171": [-2.13, 1.49, 1.68], "O248": [-2.28, -0.22, -2.16], "Si203": [-0.01, -0.75, 3.17], "Si222": [-2.61, -2.65, -0.28], "Hf126": [1.14, 3.13, -1.74], "O191": [-1.29, -3.53, -0.58]}, "PBEsol's initial-state changes of the near atoms' lines, with no hole, eV": {"Hf266 4f": -0.48, "Zr278 3d": -0.37, "O186 1s": 0.19, "Hf170 4f": 0.06, "O219 1s": 0.06, "O187 1s": 0.03, "O155 1s": 0.02, "O145 1s": 0.12, "O226 1s": 0.0, "O207 1s": 0.04, "O157 1s": -0.04, "O171 1s": 0.08, "O248 1s": -0.01, "Si203 2p": -0.03, "Si222 2p": 0.05, "Hf126 4f": 0.03, "O191 1s": -0.21}}], "agreement_of_the_functionals_on_the_changes": {"margin": 0.1, "all methods": {"on_each_atom's_sign": {"agree": 2, "disagree": 0, "too_close_to_tell": 2}, "on_each_pair's_order": {"agree": 4, "disagree": 0, "too_close_to_tell": 2}}, "r²SCAN against HSE06": {"on_each_atom's_sign": {"agree": 2, "disagree": 0, "too_close_to_tell": 2}, "on_each_pair's_order": {"agree": 4, "disagree": 0, "too_close_to_tell": 2}, "mean_difference": 0.065, "mean_absolute_difference_as_percent_of_the_mean_size": 10.4, "mean_absolute_difference_in_changes_between_atoms_as_percent_of_their_mean_size": 8.9}, "PBEsol against HSE06": {"on_each_atom's_sign": {"agree": 2, "disagree": 0, "too_close_to_tell": 1}, "on_each_pair's_order": {"agree": 2, "disagree": 0, "too_close_to_tell": 1}, "mean_difference": 0.203, "mean_absolute_difference_as_percent_of_the_mean_size": 24.4, "mean_absolute_difference_in_changes_between_atoms_as_percent_of_their_mean_size": 24.6}}, "median minutes for one hole on 32 CPUs, with each functional starting from the last one's orbitals": {"PBEsol": 5.0, "r²SCAN": 8.0, "HSE06": 119.6}, "run_times": ["single points of the ground state in VASP, in PBEsol, then r²SCAN, then HSE06, 3 runs (288 to 289 atoms): 5,285 to 15,404 s each on 32 vCPUs (AMD EPYC, Intel Xeon).", "single points with a core hole in VASP, in PBEsol, then r²SCAN, then HSE06, 15 runs (288 to 289 atoms): 3,172 to 32,140 s each on 32 vCPUs (AMD EPYC, Intel Xeon).", "single points with a core hole and no empty bands in VASP, from PBEsol's ground state, in PBEsol, then r²SCAN, then HSE06, 11 runs (288 to 289 atoms): 13,271 to 26,585 s each on 32 vCPUs (AMD EPYC, Intel Xeon).", "single points with a core hole and no empty bands in VASP, from PBEsol's ground state, in PBEsol, then r²SCAN, 3 runs (289 atoms): 1,214 to 1,430 s each on 32 vCPUs (AMD EPYC).", "single points with a core hole in VASP, in PBEsol, then r²SCAN, 2 runs (288 atoms): 1,642 to 5,671 s each on 32 vCPUs (AMD EPYC)."]}